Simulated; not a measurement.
{"formula": "Fe(N2H4)(PO4)", "space_group": "Pccn", "property": "relaxed structure and formation energy", "method": {"name": "r²SCAN", "program": "dft", "known_error": "On oxides and halides in our tests, it missed measured formation enthalpies by 0.07 eV per atom and volumes by 1% on average. Its competing phases and elements may have used any of our builds. Put on one zero, their energies agreed within 0.13 meV per atom in nine of ten, but about one magnetic run in fifty ended in another state."}, "notes": ["The hull is built from a list of measured and predicted phases of these elements, in the same method. Most of those were relaxed by a learned potential and then loosely by DFT, which in a few left the potential's cell as it was.", "In our tests the cohesive energies of 22 transition metals missed by 0.4 eV per atom on average, and a compound carries its elements' errors in proportion.", "The formation energy leaves out zero-point energy, which matters with so much hydrogen, and in our tests those of compounds rich in N–H bonds lay 0.06 to 0.19 eV per atom below their measured enthalpies.", "A label such as O1 counts that element's sites, in the structure's order.", "Our list of phases has no other structure of this formula, so none was compared.", "r²SCAN can choose the wrong magnetic order, or give one to a crystal that really has none."], "caution": "Some of these results are doubtful; see the notes after them.", "values": {"formation_energy_eV_per_atom": -1.17, "energy_above_hull_meV_per_atom": 92, "cohesive_energy_eV_per_atom": 4.36, "band_gap_eV": 1.59, "gap_is_direct": true, "least_direct_gap_eV": 1.59, "density_g_per_cm3": 2.87, "volume_Å3_per_atom": 8.81, "magnetic_order": "antiferromagnetic", "kind_of_order_is_decided_in_this_method": true, "net_moment_μB_per_formula_unit": 0.0, "dimensions_of_bonding": 3, "is_polar": false, "nearest_neighbours_Å": {"N–H": 1.02, "P–O": 1.53, "Fe–O": 1.97}, "neighbours": {"Fe": "4 O (2 at 1.97 and 2 at 1.99 Å) and 2 N at 2.19 Å [FeO₄N₂ octahedron, angles 85 to 95°]", "P": "4 O (2 at 1.53 and 2 at 1.54 Å)", "O1 and O2": "1 P at 1.53 to 1.54 Å and 1 Fe at 1.97 to 1.99 Å (P–O–Fe 134 to 147°)", "N": "2 H at 1.02 Å (108° apart), 1 N at 1.44 Å and 1 Fe at 2.19 Å (N–N–Fe 116°)", "H1 and H2": "1 N at 1.02 Å, facing 1 O at 2.07 to 2.13 Å (N–H···O 133 to 140°)"}, "lowest_mixture_of_other_formulas": [{"formula": "Fe(NH3)2PO4", "space_group": "P2_1/c", "share_of_atoms": 0.672, "formation_energy_eV_per_atom": -1.167, "structure_is_from": "the Materials Project"}, {"formula": "Fe7(PO4)6", "space_group": "P-1", "share_of_atoms": 0.187, "formation_energy_eV_per_atom": -2.09, "structure_is_from": "the Materials Project"}, {"formula": "(NH4)2HPO4", "space_group": "P2_1/c", "share_of_atoms": 0.081, "formation_energy_eV_per_atom": -1.069, "structure_is_from": "the Materials Project"}, {"formula": "N2", "space_group": "Pa-3", "share_of_atoms": 0.061, "formation_energy_eV_per_atom": -0.016, "structure_is_from": "the Materials Project"}], "energy_above_that_mixture_meV_per_atom": 92}, "measured": ["Measured at 293 K: a = 6.311 Å, b = 7.668 Å and c = 8.649 Å (David, Acta Crystallographica E, 2015; COD 2241300). The relaxed volume is 1.1% larger. In the measured cell, the relaxed fractional coordinates put every atom but H within 0.02 Å of its measured place, and every H within 0.19 Å. A measured place of H is often rough, above all where it was found with X-rays, which hardly see H and put it too near the atom that it is bonded to.", "Measured: volume 8.72 Å³/atom (293 K, diffraction)."], "structure": {"cell": {"a": 6.34, "b": 7.704, "c": 8.661}, "sites": [["Fe", "4a", 0, 0, 0], ["P", "4c", 0.25, 0.25, 0.2411], ["O", "8e", 0.0598, 0.1997, 0.1396], ["O", "8e", 0.1894, 0.0928, 0.8405], ["N", "8e", 0.2336, 0.6572, 0.0787], ["H", "8e", 0.1135, 0.6368, 0.0021], ["H", "8e", 0.1805, 0.6219, 0.1857]], "relaxed_in": "r²SCAN", "before_relaxation": {"source": "a measured one from the Crystallography Open Database", "space_group": "Pccn", "cell": {"a": 6.311, "b": 7.668, "c": 8.649}, "sites": [["Fe", "4a", 0, 0, 0], ["P", "4c", 0.25, 0.25, 0.2413], ["O", "8e", 0.0604, 0.199, 0.1398], ["O", "8e", 0.1898, 0.0927, 0.8402], ["N", "8e", 0.2344, 0.6556, 0.0781], ["H", "8e", 0.136, 0.639, 0.012], ["H", "8e", 0.194, 0.632, 0.169]]}}, "notes_on_the_results": {"notes": ["DFT reaches this structure both by itself and after a learned potential has taken the relaxation's first steps. No distortion of lower symmetry was looked for, except any that an order of spins or orbitals brings, so the crystal may be unstable against one.", "Through its 4 O and 2 N, Fe shares corners with 4 P. Through its 4 O, P shares corners with 4 Fe.", "The formation energy is relative to ferromagnetic bcc Fe, black P (measured enthalpies usually start from red P or else from white P, which lies higher), O₂ molecules, N₂ molecules and H₂ molecules.", "The relaxed crystal is itself among the listed phases, one from the Materials Project, and the Materials Project or the COD lists a sample in its space group.", "The band gap is direct, at the zone-boundary point k = (0, 0.5, 0). Here k is in the reciprocal axes of the conventional cell.", "Without a U, the gap in r²SCAN of a compound with moments on an open d shell can be several times too narrow."]}, "run_times": {"relaxation_and_ground_state": ["The learned potential PET-OMat, first guess at the structure, which DFT may not use (48 atoms): 18 s on 4 vCPUs (AMD EPYC).", "r²SCAN single point, 20 runs (spin-polarised): from 9 s (48 atoms, 24 k-points, light settings) to 24 s (48 atoms, 96 k-points) on 16 vCPUs (AMD EPYC), summing to 5.3 min.", "r²SCAN single point (48 atoms, 24 k-points, light settings): 12 s on 4 vCPUs (AMD EPYC).", "r²SCAN relaxation, 3 runs (48 atoms, spin-polarised): from 21 s (16 k-points, 8 steps) to 28 s (24 k-points, 8 steps) on 16 vCPUs (AMD EPYC), summing to 76 s.", "r²SCAN single point with band energies, 2 runs (48 atoms, 96 k-points, spin-polarised): 20 s (bands at 5 k-points) and 48 s (bands at 72 k-points) on 16 vCPUs (AMD EPYC).", "Together these used 2.1 vCPU-hours."]}}